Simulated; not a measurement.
{"material": "amorphous Hf₀.₆Be₀.₄O₁.₆ on 4H-SiC", "family": "amorphous insulators on GaN and silicon carbide", "design": {"channel": "4H-SiC", "host": "Hf", "guest": "Be", "share": 0.4, "nitrogen": 0}, "what": "one cell of amorphous Hf₀.₆Be₀.₄O₁.₆", "formula": "Be17Hf26O69", "method": "Quenched from the melt with the learned potential PET-MAD, which also gave the vibrations, and relaxed with its cell in r²SCAN (our DFT code). The gap with vibrations is from one snapshot, so its difference from the gap at rest is noisy. A gap is at Γ. It passes over one filled level for every 20 anions, and up to as many empty ones that are spread over fewer than ten atoms. The optical permittivity is from r²SCAN in VASP.", "check_against_measurements": {"summary": "Barriers for holes were compared with 18 photoemission values from three groups, mostly of simple oxides on GaN. A change of insulator within one group's values was 0.63 eV off, against 1.03 eV for predicting no change, but among the metal oxides alone it was hardly better than predicting no change. Barriers for electrons failed the same check (1.6 eV off, no better than no change), and oxynitrides, the interface's own dipole and the other properties are unchecked.", "properties": {"barrier for holes": {"bar": "missed, with an error in a change of 0.63 eV, where 0.5 was allowed and predicting no change gives 1.03", "least_change_taken_as_resolved": "0.65 eV"}}, "failed": {"barrier for electrons": "an error in a change of 1.63 eV, against a bar of 0.50 and 1.60 for predicting no change"}}, "known_limit": "Against 12 measured cases on GaN and SiC, ten of this method's conduction edges were within about 0.8 eV, as often high as low. MgO's was about 3 eV too low, and that of an oxide of Al and Ti 1.5 eV too high. So a change in the barrier for electrons between insulators was no better than predicting none.", "caveats": ["By our own rule, a cell is partly crystallised if its cations' strongest Bragg peak is over half a perfect crystal's. Glassy ones have 0.15 to 0.4 of it, and some lie between.", "The hybrid's gaps of these glasses can miss those of real films by about 2 eV either way. Silica's is 9.9 eV against a measured 8.9 (Afanas'ev and Stesmans, 2000), and MgO's barriers on GaN are 2.3 eV for holes and 0.1 for electrons, against a measured 1.2 and 2.8 (Supardan and colleagues, 2019)."], "quench_ps": 13.8, "partly_crystallised": false, "density_g_cm3": 7.499, "optical_permittivity_zz": 3.683, "gap_ev": {"r2scan": 4.776, "hse06": 5.933, "dielectric_dependent_pbe0": 6.907, "dielectric_dependent_pbe0_with_vibrations": 6.492}, "cations": {"Be": {"anions_around": 3.412, "median_bond_angstrom": 1.584}, "Hf": {"anions_around": 6.577, "median_bond_angstrom": 2.13}}, "largest_force_left_ev_angstrom": 0.051, "structure_from_learned_potential": {"lattice_angstrom": [[10.932, 0.0, 0.0], [0.0, 10.932, 0.0], [0.0, 0.0, 10.932]], "sites_fractional": [["O", 0.9053, 0.7519, 0.2681], ["O", 0.3197, 0.0553, 0.6288], ["O", 0.093, 0.9751, 0.6035], ["O", 0.2981, 0.2929, 0.6829], ["Hf", 0.1542, 0.1981, 0.6064], ["Hf", 0.7954, 0.3772, 0.0863], ["Be", 0.4971, 0.4907, 0.0794], ["Hf", 0.988, 0.6613, 0.4113], ["O", 0.5073, 0.268, 0.5707], ["O", 0.25, 0.8978, 0.9393], ["O", 0.1504, 0.7702, 0.755], ["Hf", 0.2137, 0.961, 0.7624], ["O", 0.9561, 0.2902, 0.0887], ["O", 0.0325, 0.5907, 0.9228], ["O", 0.5901, 0.5869, 0.5287], ["Hf", 0.4477, 0.1632, 0.7142], ["Be", 0.1343, 0.9975, 0.4523], ["O", 0.2734, 0.6739, 0.9809], ["O", 0.6775, 0.2691, 0.7297], ["Be", 0.105, 0.4759, 0.8924], ["O", 0.5996, 0.3883, 0.0565], ["Be", 0.6435, 0.2941, 0.5951], ["O", 0.31, 0.9911, 0.1909], ["Hf", 0.4514, 0.6636, 0.6356], ["O", 0.8165, 0.7907, 0.5486], ["O", 0.7038, 0.365, 0.2567], ["Be", 0.9038, 0.4317, 0.7986], ["O", 0.5441, 0.5745, 0.1874], ["O", 0.4745, 0.541, 0.9463], ["O", 0.3681, 0.2108, 0.3189], ["O", 0.7337, 0.327, 0.4969], ["O", 0.9226, 0.1169, 0.8853], ["O", 0.8121, 0.5566, 0.1115], ["Be", 0.2227, 0.2411, 0.3503], ["O", 0.4108, 0.0208, 0.8444], ["O", 0.1647, 0.696, 0.3537], ["O", 0.8137, 0.5618, 0.4506], ["O", 0.8669, 0.4809, 0.6695], ["O", 0.5409, 0.9342, 0.2472], ["Hf", 0.5019, 0.302, 0.2213], ["Hf", 0.3785, 0.4068, 0.5221], ["Hf", 0.7506, 0.6268, 0.6311], ["O", 0.8582, 0.7107, 0.7703], ["Hf", 0.5644, 0.8816, 0.8479], ["O", 0.5876, 0.1488, 0.2943], ["O", 0.5008, 0.1312, 0.0829], ["O", 0.7264, 0.2466, 0.9529], ["O", 0.4954, 0.4162, 0.3694], ["Hf", 0.1045, 0.7576, 0.9431], ["O", 0.381, 0.3969, 0.1141], ["Hf", 0.6163, 0.3878, 0.8694], ["Be", 0.3317, 0.5561, 0.9442], ["Hf", 0.6596, 0.0253, 0.1331], ["O", 0.3214, 0.8048, 0.6095], ["O", 0.802, 0.4616, 0.8996], ["O", 0.1078, 0.7897, 0.1279], ["O", 0.7129, 0.8469, 0.1425], ["Hf", 0.9542, 0.8489, 0.6811], ["Be", 0.7678, 0.7753, 0.2509], ["O", 0.0246, 0.3688, 0.8497], ["Hf", 0.6826, 0.9324, 0.5715], ["Hf", 0.9175, 0.3877, 0.505], ["O", 0.9208, 0.7888, 0.0166], ["Be", 0.3548, 0.7857, 0.9448], ["O", 0.6809, 0.9962, 0.9437], ["O", 0.6519, 0.7245, 0.929], ["O", 0.3725, 0.7466, 0.2752], ["Hf", 0.4278, 0.0376, 0.3402], ["O", 0.1421, 0.1377, 0.4332], ["O", 0.8105, 0.1044, 0.2014], ["O", 0.4664, 0.8561, 0.0199], ["Hf", 0.0634, 0.2173, 0.9556], ["Be", 0.3026, 0.66, 0.3697], ["O", 0.1515, 0.127, 0.7955], ["O", 0.1528, 0.2415, 0.226], ["Be", 0.969, 0.7844, 0.1484], ["O", 0.9269, 0.2545, 0.3623], ["O", 0.4529, 0.303, 0.8412], ["O", 0.0264, 0.9139, 0.8513], ["Hf", 0.5329, 0.76, 0.1793], ["Be", 0.3615, 0.9309, 0.5439], ["Hf", 0.6456, 0.5346, 0.3526], ["Be", 0.5501, 0.6371, 0.8695], ["Be", 0.3036, 0.3419, 0.0132], ["Be", 0.3405, 0.3902, 0.7825], ["O", 0.6053, 0.7867, 0.6759], ["O", 0.8187, 0.9763, 0.7023], ["O", 0.6181, 0.5545, 0.7631], ["Hf", 0.3489, 0.0534, 0.0236], ["Be", 0.1846, 0.7522, 0.6211], ["O", 0.0557, 0.736, 0.5612], ["O", 0.2286, 0.3343, 0.4679], ["Hf", 0.8224, 0.6507, 0.9527], ["O", 0.0373, 0.4939, 0.4262], ["O", 0.3524, 0.5929, 0.4824], ["O", 0.0474, 0.0554, 0.0636], ["O", 0.5007, 0.9597, 0.4987], ["Be", 0.9786, 0.002, 0.9502], ["Hf", 0.7539, 0.1956, 0.3616], ["O", 0.2519, 0.4395, 0.9062], ["O", 0.7568, 0.0501, 0.4628], ["O", 0.0648, 0.9603, 0.3227], ["Hf", 0.2066, 0.8542, 0.2633], ["O", 0.4383, 0.738, 0.8215], ["O", 0.2533, 0.2107, 0.9988], ["Hf", 0.7534, 0.1185, 0.8216], ["Hf", 0.0195, 0.135, 0.2423], ["O", 0.2786, 0.9451, 0.4236], ["O", 0.5988, 0.0356, 0.717], ["O", 0.9969, 0.274, 0.6188], ["O", 0.6599, 0.7176, 0.3211], ["O", 0.3812, 0.503, 0.6945]]}, "structure_after_r2scan": {"lattice_angstrom": [[10.911, 0.22, 0.081], [0.22, 10.796, 0.091], [0.081, 0.091, 11.092]], "sites_fractional": [["O", 0.9051, 0.7524, 0.2685], ["O", 0.32, 0.0575, 0.6289], ["O", 0.095, 0.9653, 0.6047], ["O", 0.2958, 0.2995, 0.6896], ["Hf", 0.158, 0.2044, 0.6112], ["Hf", 0.7927, 0.3723, 0.0856], ["Be", 0.4992, 0.4905, 0.0777], ["Hf", 0.9847, 0.6642, 0.4176], ["O", 0.5075, 0.2703, 0.5773], ["O", 0.2503, 0.8955, 0.9344], ["O", 0.1547, 0.7572, 0.7589], ["Hf", 0.2167, 0.9491, 0.7556], ["O", 0.961, 0.287, 0.0808], ["O", 0.0342, 0.5911, 0.928], ["O", 0.5875, 0.5893, 0.531], ["Hf", 0.4431, 0.1616, 0.7166], ["Be", 0.1366, 0.002, 0.4556], ["O", 0.2788, 0.6724, 0.988], ["O", 0.6852, 0.2737, 0.7277], ["Be", 0.1077, 0.4776, 0.8882], ["O", 0.6, 0.3825, 0.0584], ["Be", 0.6434, 0.2948, 0.5967], ["O", 0.3074, 0.9928, 0.1913], ["Hf", 0.4539, 0.6648, 0.6436], ["O", 0.8232, 0.7863, 0.5469], ["O", 0.7011, 0.3694, 0.2585], ["Be", 0.9019, 0.4303, 0.7941], ["O", 0.5405, 0.57, 0.1866], ["O", 0.479, 0.5376, 0.9445], ["O", 0.3656, 0.2158, 0.3214], ["O", 0.7277, 0.3265, 0.4923], ["O", 0.9245, 0.118, 0.8788], ["O", 0.8131, 0.5513, 0.1092], ["Be", 0.219, 0.2447, 0.3599], ["O", 0.4145, 0.0179, 0.844], ["O", 0.1606, 0.7009, 0.3567], ["O", 0.8092, 0.5604, 0.4518], ["O", 0.8642, 0.4768, 0.6663], ["O", 0.5409, 0.9352, 0.2444], ["Hf", 0.4941, 0.3135, 0.2295], ["Hf", 0.3746, 0.4132, 0.5302], ["Hf", 0.7494, 0.6265, 0.6319], ["O", 0.8574, 0.7059, 0.77], ["Hf", 0.5674, 0.8823, 0.8479], ["O", 0.5846, 0.1526, 0.2847], ["O", 0.4953, 0.1218, 0.0754], ["O", 0.7265, 0.2417, 0.9503], ["O", 0.4874, 0.4234, 0.376], ["Hf", 0.1081, 0.7566, 0.9486], ["O", 0.3776, 0.4008, 0.1103], ["Hf", 0.6159, 0.3862, 0.8702], ["Be", 0.3352, 0.5522, 0.9492], ["Hf", 0.6579, 0.0271, 0.1268], ["O", 0.3208, 0.8141, 0.621], ["O", 0.8029, 0.4588, 0.8988], ["O", 0.1086, 0.7947, 0.1304], ["O", 0.7119, 0.8441, 0.1378], ["Hf", 0.9584, 0.8412, 0.6839], ["Be", 0.7666, 0.7714, 0.2461], ["O", 0.0304, 0.3741, 0.8392], ["Hf", 0.6846, 0.9338, 0.5716], ["Hf", 0.9127, 0.3833, 0.4999], ["O", 0.9228, 0.7877, 0.0192], ["Be", 0.3576, 0.7838, 0.946], ["O", 0.6822, 0.9933, 0.9388], ["O", 0.6536, 0.7201, 0.9276], ["O", 0.3714, 0.747, 0.2796], ["Hf", 0.425, 0.0372, 0.3381], ["O", 0.1569, 0.141, 0.4475], ["O", 0.8055, 0.1139, 0.1914], ["O", 0.4642, 0.8535, 0.0212], ["Hf", 0.0668, 0.2162, 0.9388], ["Be", 0.3, 0.6671, 0.3775], ["O", 0.1563, 0.1232, 0.7934], ["O", 0.1498, 0.2464, 0.2378], ["Be", 0.9697, 0.784, 0.1496], ["O", 0.9224, 0.2508, 0.3576], ["O", 0.4558, 0.3011, 0.8414], ["O", 0.0267, 0.9091, 0.8489], ["Hf", 0.53, 0.7588, 0.18], ["Be", 0.3619, 0.9344, 0.543], ["Hf", 0.6443, 0.5321, 0.3581], ["Be", 0.5525, 0.6374, 0.8702], ["Be", 0.3006, 0.3422, 0.0149], ["Be", 0.3423, 0.3925, 0.7866], ["O", 0.6089, 0.7882, 0.6767], ["O", 0.8219, 0.9764, 0.6955], ["O", 0.6151, 0.5561, 0.7611], ["Hf", 0.3454, 0.0478, 0.0224], ["Be", 0.1882, 0.7435, 0.6248], ["O", 0.0606, 0.7235, 0.5676], ["O", 0.2285, 0.3424, 0.4751], ["Hf", 0.8287, 0.6494, 0.9544], ["O", 0.0321, 0.4918, 0.4243], ["O", 0.3447, 0.6045, 0.4956], ["O", 0.0542, 0.0547, 0.0534], ["O", 0.5012, 0.9609, 0.4971], ["Be", 0.9829, 0.0026, 0.9448], ["Hf", 0.7497, 0.1946, 0.3558], ["O", 0.2539, 0.4418, 0.9065], ["O", 0.7519, 0.0439, 0.4524], ["O", 0.0652, 0.9765, 0.3252], ["Hf", 0.2015, 0.8596, 0.2647], ["O", 0.4413, 0.7398, 0.825], ["O", 0.2493, 0.213, 0.9993], ["Hf", 0.7556, 0.1168, 0.8175], ["Hf", 0.0168, 0.1454, 0.2246], ["O", 0.28, 0.9414, 0.4241], ["O", 0.601, 0.0393, 0.7139], ["O", 0.9909, 0.2681, 0.6157], ["O", 0.6591, 0.7129, 0.3157], ["O", 0.3812, 0.5061, 0.7008]]}, "run_times": ["r²SCAN and HSE06 on the channel's crystal in our DFT code (8 atoms): 8 s on 16 vCPUs (Intel Xeon).", "melt, quench and vibrations of the glass with PET-MAD, 6 runs (112 atoms): 1,056 to 1,323 s each on 4 vCPUs (Intel Xeon).", "r²SCAN relaxation of the glass in our DFT code, 6 runs (112 atoms): 329 to 565 s each on 16 vCPUs (Intel Xeon).", "levels of the glass in our DFT code, once with HSE06 and twice with dielectric-dependent PBE0, 6 runs (112 atoms): 555 to 1,049 s each on 16 vCPUs (Intel Xeon).", "melt and quench of the insulator on the channel with PET-MAD, 10 runs (284 atoms): 1,128 to 2,516 s each on 16 vCPUs (AMD EPYC).", "r²SCAN relaxation of the stack in our DFT code, 10 runs (380 atoms): 295 to 687 s each on 16 vCPUs (Intel Xeon)."]}